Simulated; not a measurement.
{"formula": "SrLa4Te5", "space_group": "I4/mmm", "property": "optical response and colour of a metal", "method": {"name": "r²SCAN+rVV10", "program": "dft", "known_error": "In our tests on 21 metals, its reflectance near 633 nm missed the measured one by 4 percentage points in the median, but by 19 to 28 in copper, TiN and AuAl₂, and in an earlier test by 38 in VN."}, "notes": ["The spectrum is that of independent particles, without local fields or spin–orbit coupling. The free electrons' damping isn't calculated, but taken as 0.1 eV. The transitions between bands are smeared by 0.1 eV, and their lifetimes, which would smooth peaks and dips, are left out.", "A reflectance is a flat surface's at normal incidence, and the colour is that of its mirror reflection in daylight. They and ε are means over polarisations. The film is free-standing and has that mean ε, and the sunlight is AM1.5G. The sphere is far smaller than the wavelength, and a value for a range is a mean over photon energy. The dip is the lowest clear local minimum from 390 to 750 nm, and its place is only rough.", "r²SCAN+rVV10 misplaces the f levels of La, so the transitions from or to them are unreliable.", "The lowest plasmon is taken as the first energy at which ε₁ rises through zero with an ε₂ under 2, or under 5 if that zero is sharp. The strongest peak of energy loss can lie far higher. Over 8 eV ε₁ often grazes zero, so the plasmon can be many eV wide, and another zero could have counted. Its energy hasn't been tested against measurement."], "values": {"unscreened_plasma_energy_of_free_electrons_eV": 4.13, "least_unscreened_plasma_energy_over_polarisations_eV": 3.25, "polarisation_of_plasmon_and_onset": "across c", "lowest_plasmon_eV": 10.29, "interband_onset_eV": null, "reflectance_percent": {"450 nm": 14, "550 nm": 12, "633 nm": 23, "650 nm": 23}, "permittivity_at_633_nm": {"ε1": 0.69, "ε2": 3.6}, "dip_in_reflectance": {"wavelength_nm": 510, "reflectance_percent": 10}, "interband_ε2": {"0.5 eV": 22, "0.75 eV": 5.9, "1 eV": 3.2, "1.25 eV": 2.2, "1.5 eV": 2.5, "2 eV": 3.2, "3 eV": 1.6, "5 eV": 8.8}, "colour_CIELAB": {"L*": 45, "a*": 18, "b*": 1, "C*": 18}, "sunlight_absorbed_by_an_opaque_piece_percent": 58, "daylight_through_a_10_nm_film_percent": 77, "width_of_hyperbolic_range_eV": 0.0, "absorption_of_a_small_sphere_in_water_um2_per_um3": {"400 to 700 nm": 14, "700 to 1350 nm": 25}, "mean_interband_ε2_from_800_to_2500_nm": 5.0}, "structure": {"cell": {"a": 4.585, "c": 32.529}, "sites": [["Sr", "2a", 0, 0, 0], ["La", "4e", 0, 0, 0.2004], ["La", "4e", 0, 0, 0.3984], ["Te", "2b", 0, 0, 0.5], ["Te", "4e", 0, 0, 0.1003], ["Te", "4e", 0, 0, 0.2996]], "relaxed_in": "r²SCAN+rVV10", "starting_structure": "a calculated one from the Alexandria database"}, "ground_state": {"method": "r²SCAN+rVV10", "program": "dft", "energy_above_hull_meV_per_atom": 15, "magnetic_order": "none"}, "notes_on_the_results": {"notes": ["The free electrons' plasma energy is 4.13 eV (4.5 across c and 3.3 along c). The plasmon is given for light polarised across c, where the crystal conducts best. That polarisation's ε₁ first rises through zero at 1.69 eV, but with an ε₂ of 3.4 that is too damped to count as a plasmon. With such a loss a zero counts only if its width is under a fifth of its energy, and this one's width is 0.88 eV. The lowest zero that is sharp, or has little loss, is the plasmon at 10.29 eV.", "Up to 8 eV, the mean ε₂ of the transitions between bands has local peaks of 3.5 at 1.9 eV and 9.5 at 4.8 eV. For light polarised across c, the ε₂ of the transitions between bands is already over 1 at 0.3 eV, the lowest energy that is looked at, so no onset is given. A clear window, in which it stays under 1 just above the plasmon, is looked for only where the plasmon lies under 5 eV.", "At 633 nm, depending on the polarisation, it reflects 25% across c and 19% along c, a contrast of 5 points by the unrounded values.", "Between 0.5 and 5 eV, a small sphere of it in water absorbs with its most prominent peak at 1.42 eV, where its cross-section for each volume is 48 μm² per μm³ and ε is −3.1 + 3.1i. The sphere's plasmon needs ε₁ near −3.5 and a small ε₂.", "From 5.44 eV to 5.72 eV, ε₁ is negative for one polarisation and positive for another, and that is the widest of several such stretches. But to count as hyperbolic it has to be larger in size than ε₂ in both, and no such range is 0.05 eV wide. Within that stretch it comes nearest at 5.60 eV, where ε is 1.6 + 6.7i across c and −0.40 + 7.0i along c."]}, "run_times": {"this_property": ["r²SCAN+rVV10 single point with independent-particle optics (10 atoms, 200 k-points, 144 empty bands, k·p interpolation between the k-points): 59 min on 4 vCPUs (AMD EPYC)."]}}